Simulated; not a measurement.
{"formula": "NiU3O10", "space_group": "P-1", "property": "dielectric response", "method": {"name": "r²SCAN+U (U = 2.4 eV on Ni and 1 eV on uranium) finite displacements for the vibrations and the Born charges, by forces and Berry phases, and HSE06 perturbation theory for the electronic permittivity, at 0 K, in its magnetic order", "program": "dft", "known_error": "In our tests of this method on magnetic insulators in which HSE06 gave a value, most of them with a U, the electronic permittivity was typically 5% from the measured one (12 crystals, whose mean errors reached 10%), and the static one typically 7% (15, many measured at room temperature, whose mean errors reached 21%)."}, "notes": ["The indices and the reflectance, at normal incidence, hold well below the gap and above the vibrations, and the polarisability is by Clausius and Mossotti's relation. A single permittivity is a mean over directions, and the single index and the reflectance follow from the mean electronic permittivity. The principal indices are listed lowest first, and the birefringence is their spread.", "Tensors have x along a and y in the plane of a and b, and a Born tensor is that of the atom at its site's listed position, with a row for each direction of the field. An element's sites are numbered in the structure's order.", "The listed frequencies are harmonic, at Γ and transverse, with each degenerate set given once. Stability away from Γ wasn't calculated.", "The values leave out spin–orbit coupling.", "The remaining notes are on the crystal's structure and ground state.", "In our tests on oxides of divalent Mn or Ni, the gap in r²SCAN with a U was mostly too narrow, by up to 1.8 eV.", "With spin–orbit coupling a gap in r²SCAN+U is usually too narrow, so it needn't be nearer the real one than the gap without.", "r²SCAN+U can choose the wrong magnetic order, or give one to a crystal that really has none."], "caution": "Some of these results are doubtful; see the notes after them.", "structure": {"cell": {"a": 5.497, "b": 5.554, "c": 7.569, "alpha": 70.76, "beta": 70.64, "gamma": 73.11}, "sites": [["Ni", "1a", 0, 0, 0], ["U", "1b", 0, 0, 0.5], ["U", "2i", 0.4717, 0.5526, 0.2265], ["O", "2i", 0.0881, 0.9196, 0.2524], ["O", "2i", 0.2265, 0.3334, 0.3513], ["O", "2i", 0.2869, 0.2356, 0.8715], ["O", "2i", 0.3088, 0.69, 0.9628], ["O", "2i", 0.3212, 0.7153, 0.531]], "relaxed_in": "r²SCAN+U (U = 2.4 eV on Ni and 1 eV on uranium)", "starting_structure": "a calculated one from the Open Quantum Materials Database"}, "values": {"static_permittivity": 13.4, "electronic_permittivity": 4.4, "ionic_permittivity": 9.03, "refractive_index": 2.1, "principal_refractive_indices": [2.039, 2.06, 2.189], "birefringence": 0.149, "reflectance_below_the_gap": 0.125, "electronic_polarisability_Å3_per_formula_unit": 25.6, "static_permittivity_tensor": [[10.9, 0, 0.5], [0, 12.0, 1.7], [0.5, 1.7, 17.4]], "electronic_permittivity_tensor": [[4.16, -0.01, -0.04], [-0.01, 4.4, 0.25], [-0.04, 0.25, 4.63]], "born_charges_e": [{"site": "Ni", "mean": 2.66, "tensor": [[2.92, -0.04, -0.15], [0.17, 2.62, -0.17], [0.12, -0.15, 2.44]]}, {"site": "U1", "mean": 6.54, "tensor": [[5.82, -0.61, -0.73], [-0.92, 7.45, 1.21], [-0.25, -0.05, 6.36]]}, {"site": "U2", "mean": 6.3, "tensor": [[6.0, 0.73, -0.06], [0.81, 5.82, -0.06], [-0.48, 0.54, 7.07]]}, {"site": "O1", "mean": -2.14, "tensor": [[-1.14, 0.28, -0.25], [0.3, -2.18, -1.38], [-0.33, -1.26, -3.1]]}, {"site": "O2", "mean": -2.25, "tensor": [[-2.88, -1.82, 1.46], [-1.56, -1.95, 1.02], [1.88, 1.47, -1.92]]}, {"site": "O3", "mean": -1.7, "tensor": [[-2.42, -1.11, 0.84], [-1.39, -1.62, 0.67], [0.55, 0.34, -1.08]]}, {"site": "O4", "mean": -2.3, "tensor": [[-1.44, 0.47, -0.54], [0.54, -2.28, -0.85], [-0.65, -1.24, -3.19]]}, {"site": "O5", "mean": -2.5, "tensor": [[-2.49, 1.78, -1.01], [1.68, -2.83, 0.08], [-0.91, 0.25, -2.19]]}], "infrared_active_frequencies_cm-1": [115, 128, 147, 155, 165, 189, 218, 236, 240, 255, 263, 280, 292, 319, 357, 404, 482, 527, 676, 721, 779], "permittivity_that_each_adds": [0.66, 0.09, 0.68, 0.22, 0.35, 0.66, 0.06, 0.46, 0.41, 0.52, 0.24, 0.22, 0.72, 0.1, 0.71, 0.7, 0.51, 0.67, 0.39, 0.45, 0.2], "other_optical_frequencies_cm-1": [86, 102, 125, 149, 192, 205, 220, 255, 269, 290, 306, 321, 385, 492, 525, 647, 789, 835], "highest_polar_longitudinal_frequency_cm-1": 925}, "ground_state": {"method": "r²SCAN+U", "program": "dft", "energy_above_hull_meV_per_atom": 0, "magnetic_order": "antiferromagnetic"}, "notes_on_the_results": {"notes": ["Perturbation theory here doesn't take r²SCAN with spin, so the electronic permittivity is HSE06's, on the same structure. The field's k-mesh was a little too coarse. So HSE06's response is corrected by half of the change that PBEsol+U shows from that mesh to a converged one, since HSE06's electronic permittivity changed by about that share in our tests. Uncorrected, the mean electronic permittivity is 4.37.", "Of the 9.03 that the ions add to the mean permittivity, 0.72 comes from the vibration at 292 cm⁻¹ (kinetic energy 84% O). The lowest vibration that adds 0.1 or more is at 115 cm⁻¹ (85% U), and adds 0.66. The polar vibrations' mean frequency, weighted by what each adds and taken over inverse squares, is 221 cm⁻¹.", "The lowest optical vibration's kinetic energy is 78% O and 22% U, and the highest one's 95% O.", "The structure's symmetry forbids piezoelectricity.", "For comparison, the crystal was relaxed again and calculated wholly in PBEsol, with a U of 6.2 eV on Ni. Its volume there is 1.2% smaller. Its gap on the k-mesh is then 1.75 eV. That gives a mean electronic permittivity of 5.54 and a static one of 15.9, with the lowest vibration at 89 cm⁻¹. That relaxation, and any run in PBEsol with phonons or Berry phases, count in this record's times, but not in its values."]}, "run_times": {"this_property": ["r²SCAN+U finite-difference Γ-point phonons with their ground state (28 atoms, 48 k-points, spin-polarised): 2.0 h on 16 vCPUs (AMD EPYC).", "r²SCAN+U single point with Berry-phase polarisation, 43 runs (28 atoms, 72 k-points, spin-polarised): 3.8 to 7.1 min each on 16 vCPUs (AMD EPYC), summing to 3.7 h.", "HSE06 single point (28 atoms, 12 k-points, spin-polarised): 7.1 min on 16 vCPUs (AMD EPYC).", "HSE06 DFPT permittivity and Born charges with their ground state (28 atoms, 12 k-points, spin-polarised): 39 min on 32 vCPUs (AMD EPYC).", "PBEsol+U single point, 3 runs (28 atoms, spin-polarised): from 32 s (24 k-points) to 96 s (105 k-points) on 16 vCPUs (AMD EPYC), summing to 3.7 min.", "PBEsol+U single point with band energies, 5 runs (28 atoms, 105 k-points, spin-polarised): from 84 s (bands at 15 k-points) to 2.3 min (bands at 109 k-points) on 16 vCPUs (AMD EPYC), summing to 9.6 min.", "PBEsol+U DFPT permittivity and Born charges with their ground state (28 atoms, 12 k-points, spin-polarised): 2.9 min on 16 vCPUs (AMD EPYC).", "PBEsol+U DFPT permittivity and Born charges with their ground state (28 atoms, 48 k-points, 192-point k-mesh for the field's response in a reduced basis, spin-polarised): 13 min on 32 vCPUs (AMD EPYC).", "PBEsol+U relaxation (28 atoms, 24 k-points, spin-polarised, 9 steps): 3.4 min on 16 vCPUs (AMD EPYC).", "PBEsol+U DFPT Γ-point phonons, permittivity and Born charges with their ground state (28 atoms, 48 k-points, 96-point k-mesh for the field's response in a reduced basis, spin-polarised): 2.9 h on 16 vCPUs (AMD EPYC).", "Together these used 172 vCPU-hours."]}}